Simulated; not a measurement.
{"formula": "KFeTi2O6", "space_group": "C2/c", "property": "relaxed structure and formation energy", "method": {"name": "r²SCAN+U (U = 2.5 eV on Fe and 1.4 eV on Ti)", "program": "dft", "known_error": "On oxides and halides with a U in our tests, it missed measured formation enthalpies by 0.03 eV per atom and volumes by 1% on average. Its competing phases and elements may have used any of our builds. Put on one zero, their energies agreed within 0.13 meV per atom in nine of ten, but about one magnetic run in fifty ended in another state."}, "notes": ["A learned potential took the relaxation's first steps, and DFT finished it. No distortion of lower symmetry was looked for, except any that an order of spins or orbitals brings, so the crystal may be unstable against one.", "The hull is built from a list of measured and predicted phases of these elements, in the same method. Most of those were relaxed by a learned potential and then loosely by DFT, which in a few left the potential's cell as it was.", "The energies of the metals with a U, and of O₂, F₂ and Cl₂, each have a shift that is fitted to measured formation enthalpies.", "A label such as O1 counts that element's sites, in the structure's order.", "The formation energy is relative to bcc K, Fe's fitted energy, Ti's fitted energy and O₂'s fitted energy.", "Our list of phases has no other structure of this formula, so none was compared.", "Its gap is called direct or indirect in the zone of the magnetic cell, which is twice as large as the crystal's primitive cell and folds its bands.", "In our tests on oxides, the gap in r²SCAN with a U missed measured ones by 0.5 eV on average, and was about as often too wide as too narrow.", "r²SCAN+U can choose the wrong magnetic order, or give one to a crystal that really has none."], "structure": {"cell": {"a": 9.259, "b": 11.535, "c": 6.235, "beta": 112.7}, "sites": [["K", "4e", 0, 0.105, 0.25], ["Fe", "4e", 0, 0.7999, 0.25], ["Ti", "8f", 0.142, 0.422, 0.1599], ["O", "8f", 0.0801, 0.2825, 0.0278], ["O", "8f", 0.1174, 0.4605, 0.4444], ["O", "8f", 0.1471, 0.096, 0.7196]], "relaxed_in": "r²SCAN+U (U = 2.5 eV on Fe and 1.4 eV on Ti)", "before_relaxation": {"source": "a calculated one from the Alexandria database", "space_group": "C2/c", "cell": {"a": 9.37, "b": 11.702, "c": 6.289, "beta": 112.52}, "sites": [["K", "4e", 0, 0.1049, 0.25], ["Fe", "4e", 0, 0.7977, 0.25], ["Ti", "8f", 0.1432, 0.4223, 0.1591], ["O", "8f", 0.0769, 0.2844, 0.0277], ["O", "8f", 0.1196, 0.4633, 0.4423], ["O", "8f", 0.1478, 0.0983, 0.7223]]}}, "values": {"formation_energy_eV_per_atom": -2.674, "energy_above_hull_meV_per_atom": 75, "band_gap_eV": 3.19, "gap_is_direct": false, "least_direct_gap_eV": 3.21, "density_g_per_cm3": 3.1, "volume_Å3_per_atom": 15.36, "magnetic_order": "antiferromagnetic", "kind_of_order_is_decided_in_this_method": true, "net_moment_μB_per_formula_unit": 0.0, "dimensions_of_bonding": 3, "is_polar": false, "nearest_neighbours_Å": {"Ti–O": 1.8, "Fe–O": 1.86, "K–O": 2.71}, "neighbours": {"K": "8 O (2 at 2.71, 4 at 2.73 and 2 at 3.40 Å) and 2 Fe at 3.30 Å [2 more O at 4.03 Å]", "Fe": "4 O (2 at 1.86 and 2 at 1.88 Å) [FeO₄ tetrahedron, angles 101 to 119°]", "Ti": "5 O (4 at 1.80 to 1.93 and 1 at 2.28 Å) [distorted TiO₅ trigonal bipyramid]", "O1": "1 Ti at 1.80 Å, 1 Fe at 1.86 Å (Ti–O–Fe 146°) and 1 K at 2.73 Å", "O2": "3 Ti (1 at 1.86, 1 at 1.93 and 1 at 2.28 Å, the nearest two 144° apart) and 1 K at 3.40 Å", "O3": "1 Ti at 1.81 Å, 1 Fe at 1.88 Å (Ti–O–Fe 138°) and 2 K at 2.71 and 2.73 Å"}, "shortest_distances_of_other_pairs_Å": {"Ti–Ti": 3.18, "Fe–Ti": 3.44, "K–Ti": 3.78, "K–K": 3.95}, "lowest_mixture_of_other_formulas": [{"formula": "K2Ti3O7", "space_group": "P2_1/m", "share_of_atoms": 0.4, "formation_energy_eV_per_atom": -3.028, "structure_is_by_analogy": true}, {"formula": "K2Ti6O13", "space_group": "C2/m", "share_of_atoms": 0.35, "formation_energy_eV_per_atom": -3.176, "structure_is_from": "the Materials Project"}, {"formula": "Fe2O3", "space_group": "R-3c", "share_of_atoms": 0.25, "formation_energy_eV_per_atom": -1.703, "structure_is_from": "the Materials Project"}], "energy_above_that_mixture_meV_per_atom": 75}, "notes_on_the_results": {"notes": ["Through its 4 O, Fe shares corners with 4 Ti. Through its 5 O, Ti shares edges with 2 Ti, and corners with 2 Fe and 2 Ti (Ti–O–Ti 144°). That count leaves out K.", "Occupations of the d shells' natural orbitals, out of 1 for each spin, with U = 2.5 eV on Fe and 1.4 eV on Ti: Fe, majority 0.99 × 5 and minority 0.21, 0.20 × 2, 0.13, 0.12; Ti, majority 0.28, 0.25, 0.23, 0.18, 0.17 and minority 0.28, 0.25, 0.22, 0.19, 0.18."]}, "run_times": {"relaxation_and_ground_state": ["The learned potential PET-OMat, first guess at the structure, which DFT may not use (20 atoms): 11 s on 4 vCPUs (AMD EPYC).", "r²SCAN+U single point, 8 runs (20 atoms): from 12 s (24 k-points, light settings) to 33 s (36 k-points, spin-polarised) on 4 vCPUs (Intel Xeon), summing to 3.1 min.", "r²SCAN+U single point, 11 runs (spin-polarised): from 6 s (40 atoms, 12 k-points, light settings) to 28 s (40 atoms, 72 k-points) on 16 vCPUs, summing to 2.9 min.", "r²SCAN+U relaxation (20 atoms, 36 k-points, spin-polarised, 6 steps): 16 s on 16 vCPUs (Intel Xeon).", "r²SCAN+U single point with band energies, 3 runs (40 atoms, 72 k-points, spin-polarised): from 52 s (bands at 75 k-points) to 2.1 min (bands at 89 k-points) on 16 vCPUs, summing to 4.8 min.", "Together these used 2.3 vCPU-hours."]}}